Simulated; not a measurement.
{"formula": "Ba4OBr6", "space_group": "P6_3mc", "property": "shifts of the vibrations at Γ with pressure", "method": {"name": "harmonic modes at Γ, from force constants by displacements in r²SCAN+rVV10, in cells with 2% less and more volume, with the shape and atoms relaxed", "program": "The DFT code, with our own scripts for the modes and their slopes", "known_error": "In our tests on 14 insulators without moments, half of 62 measured slopes, all under 10 cm⁻¹ per GPa, were met within 0.4, and nine in ten within 1.1."}, "notes": ["A Grüneisen parameter is −d ln ν/d ln V, and a slope is that times the frequency over the bulk modulus, both at zero pressure and 0 K.", "Under 50 cm⁻¹ neither a Grüneisen parameter nor a slope counts as a value, since a small error in the forces can change them much.", "In our tests, two codes' Grüneisen parameters differed by up to 0.15 for lines above 170 cm⁻¹, and mostly by up to 0.4 for those from 90 to 150, and none under 90 was compared. For a line near 90 cm⁻¹ that pressure softens fast, they were −5.9 and −4.4.", "Polar modes are taken at their transverse frequencies.", "The remaining notes are on the crystal's structure and ground state.", "The gap of a halide in r²SCAN+rVV10 is typically 25 to 35% too narrow, by our tests."], "values": {"highest_mode_slope_cm-1_per_GPa": 8.0, "highest_mode_gruneisen_parameter": 0.77, "least_gruneisen_parameter_of_modes_from_50_cm-1": 0.3, "modes": [{"frequency_cm-1": 40, "symmetry": "E2", "allowed_in": "Raman", "gruneisen_parameter": null, "slope_cm-1_per_GPa": null, "kinetic_energy_and_motion": "Ba 54%, Br 46%"}, {"frequency_cm-1": 51, "symmetry": "B1", "allowed_in": "neither Raman nor infrared", "gruneisen_parameter": 0.3, "slope_cm-1_per_GPa": 0.6, "kinetic_energy_and_motion": "Br 51%, Ba 48%"}, {"frequency_cm-1": 52, "symmetry": "E1", "allowed_in": "Raman and infrared", "gruneisen_parameter": 0.8, "slope_cm-1_per_GPa": 1.4, "kinetic_energy_and_motion": "Br 54%, Ba 46%"}, {"frequency_cm-1": 53, "symmetry": "E2", "allowed_in": "Raman", "gruneisen_parameter": 0.3, "slope_cm-1_per_GPa": 0.5, "kinetic_energy_and_motion": "Ba 50%, Br 50%"}, {"frequency_cm-1": 59, "symmetry": "A2", "allowed_in": "neither Raman nor infrared", "gruneisen_parameter": 2.1, "slope_cm-1_per_GPa": 4.1, "kinetic_energy_and_motion": "Ba 79%, Br 21%"}, {"frequency_cm-1": 59, "symmetry": "B2", "allowed_in": "neither Raman nor infrared", "gruneisen_parameter": 1.2, "slope_cm-1_per_GPa": 2.3, "kinetic_energy_and_motion": "Ba 80%, Br 20%"}, {"frequency_cm-1": 60, "symmetry": "E2", "allowed_in": "Raman", "gruneisen_parameter": 1.2, "slope_cm-1_per_GPa": 2.3, "kinetic_energy_and_motion": "Ba 53%, Br 45%"}, {"frequency_cm-1": 61, "symmetry": "E1", "allowed_in": "Raman and infrared", "gruneisen_parameter": 0.6, "slope_cm-1_per_GPa": 1.2, "kinetic_energy_and_motion": "Br 72%, Ba 27%"}, {"frequency_cm-1": 68, "symmetry": "E2", "allowed_in": "Raman", "gruneisen_parameter": 0.6, "slope_cm-1_per_GPa": 1.3, "kinetic_energy_and_motion": "Br 59%, Ba 40%"}, {"frequency_cm-1": 69, "symmetry": "B1", "allowed_in": "neither Raman nor infrared", "gruneisen_parameter": 1.1, "slope_cm-1_per_GPa": 2.5, "kinetic_energy_and_motion": "Br 69%, Ba 30%"}, {"frequency_cm-1": 72, "symmetry": "A1", "allowed_in": "Raman and infrared", "gruneisen_parameter": 0.4, "slope_cm-1_per_GPa": 0.9, "kinetic_energy_and_motion": "Br 90%"}, {"frequency_cm-1": 76, "symmetry": "E1", "allowed_in": "Raman and infrared", "gruneisen_parameter": 0.5, "slope_cm-1_per_GPa": 1.3, "kinetic_energy_and_motion": "Ba 68%, Br 32%"}, {"frequency_cm-1": 77, "symmetry": "B2", "allowed_in": "neither Raman nor infrared", "gruneisen_parameter": 2.9, "slope_cm-1_per_GPa": 7.4, "kinetic_energy_and_motion": "Br 99%"}, {"frequency_cm-1": 80, "symmetry": "E2", "allowed_in": "Raman", "gruneisen_parameter": 1.5, "slope_cm-1_per_GPa": 3.8, "kinetic_energy_and_motion": "Br 81%, Ba 18%"}, {"frequency_cm-1": 85, "symmetry": "B1", "allowed_in": "neither Raman nor infrared", "gruneisen_parameter": 0.5, "slope_cm-1_per_GPa": 1.5, "kinetic_energy_and_motion": "Br 83%, Ba 16%"}, {"frequency_cm-1": 88, "symmetry": "E2", "allowed_in": "Raman", "gruneisen_parameter": 2.4, "slope_cm-1_per_GPa": 6.8, "kinetic_energy_and_motion": "Br 90%"}, {"frequency_cm-1": 88, "symmetry": "A2", "allowed_in": "neither Raman nor infrared", "gruneisen_parameter": 2.2, "slope_cm-1_per_GPa": 6.4, "kinetic_energy_and_motion": "Br 100%"}, {"frequency_cm-1": 89, "symmetry": "E1", "allowed_in": "Raman and infrared", "gruneisen_parameter": 1.1, "slope_cm-1_per_GPa": 3.0, "kinetic_energy_and_motion": "Br 55%, Ba 45%"}, {"frequency_cm-1": 89, "symmetry": "A1", "allowed_in": "Raman and infrared", "gruneisen_parameter": 1.8, "slope_cm-1_per_GPa": 5.1, "kinetic_energy_and_motion": "Br 94%"}, {"frequency_cm-1": 92, "symmetry": "E1", "allowed_in": "Raman and infrared", "gruneisen_parameter": 2.1, "slope_cm-1_per_GPa": 6.4, "kinetic_energy_and_motion": "Br 67%, Ba 33%"}, {"frequency_cm-1": 93, "symmetry": "A1", "allowed_in": "Raman and infrared", "gruneisen_parameter": 0.7, "slope_cm-1_per_GPa": 2.2, "kinetic_energy_and_motion": "Br 75%, Ba 25%"}, {"frequency_cm-1": 99, "symmetry": "A1", "allowed_in": "Raman and infrared", "gruneisen_parameter": 1.9, "slope_cm-1_per_GPa": 6.2, "kinetic_energy_and_motion": "Br 53%, Ba 47%"}, {"frequency_cm-1": 99, "symmetry": "E2", "allowed_in": "Raman", "gruneisen_parameter": 1.6, "slope_cm-1_per_GPa": 5.3, "kinetic_energy_and_motion": "Br 67%, Ba 33%"}, {"frequency_cm-1": 105, "symmetry": "B1", "allowed_in": "neither Raman nor infrared", "gruneisen_parameter": 1.4, "slope_cm-1_per_GPa": 4.7, "kinetic_energy_and_motion": "Br 60%, Ba 40%"}, {"frequency_cm-1": 106, "symmetry": "E1", "allowed_in": "Raman and infrared", "gruneisen_parameter": 1.6, "slope_cm-1_per_GPa": 5.6, "kinetic_energy_and_motion": "Br 67%, Ba 32%"}, {"frequency_cm-1": 106, "symmetry": "E1", "allowed_in": "Raman and infrared", "gruneisen_parameter": 2.1, "slope_cm-1_per_GPa": 7.3, "kinetic_energy_and_motion": "Br 76%, Ba 23%"}, {"frequency_cm-1": 109, "symmetry": "E1", "allowed_in": "Raman and infrared", "gruneisen_parameter": 2.1, "slope_cm-1_per_GPa": 7.3, "kinetic_energy_and_motion": "Ba 55%, Br 45%"}, {"frequency_cm-1": 113, "symmetry": "E2", "allowed_in": "Raman", "gruneisen_parameter": 1.6, "slope_cm-1_per_GPa": 6.0, "kinetic_energy_and_motion": "Br 51%, Ba 49%"}, {"frequency_cm-1": 114, "symmetry": "B1", "allowed_in": "neither Raman nor infrared", "gruneisen_parameter": 1.7, "slope_cm-1_per_GPa": 6.2, "kinetic_energy_and_motion": "Br 92%"}, {"frequency_cm-1": 115, "symmetry": "A1", "allowed_in": "Raman and infrared", "gruneisen_parameter": 1.4, "slope_cm-1_per_GPa": 5.0, "kinetic_energy_and_motion": "Ba 58%, Br 41%"}, {"frequency_cm-1": 117, "symmetry": "E2", "allowed_in": "Raman", "gruneisen_parameter": 1.9, "slope_cm-1_per_GPa": 7.2, "kinetic_energy_and_motion": "Ba 56%, Br 44%"}, {"frequency_cm-1": 119, "symmetry": "B1", "allowed_in": "neither Raman nor infrared", "gruneisen_parameter": 1.4, "slope_cm-1_per_GPa": 5.4, "kinetic_energy_and_motion": "Ba 66%, Br 34%"}, {"frequency_cm-1": 128, "symmetry": "A2", "allowed_in": "neither Raman nor infrared", "gruneisen_parameter": 2.4, "slope_cm-1_per_GPa": 10.1, "kinetic_energy_and_motion": "Br 80%, Ba 20%"}, {"frequency_cm-1": 130, "symmetry": "E2", "allowed_in": "Raman", "gruneisen_parameter": 2.1, "slope_cm-1_per_GPa": 9.1, "kinetic_energy_and_motion": "Br 67%, Ba 33%"}, {"frequency_cm-1": 132, "symmetry": "E1", "allowed_in": "Raman and infrared", "gruneisen_parameter": 2.3, "slope_cm-1_per_GPa": 9.7, "kinetic_energy_and_motion": "Br 85%"}, {"frequency_cm-1": 134, "symmetry": "B2", "allowed_in": "neither Raman nor infrared", "gruneisen_parameter": 2.4, "slope_cm-1_per_GPa": 10.5, "kinetic_energy_and_motion": "Br 81%, Ba 19%"}, {"frequency_cm-1": 148, "symmetry": "A1", "allowed_in": "Raman and infrared", "gruneisen_parameter": 1.0, "slope_cm-1_per_GPa": 4.9, "kinetic_energy_and_motion": "Ba 99%"}, {"frequency_cm-1": 152, "symmetry": "B1", "allowed_in": "neither Raman nor infrared", "gruneisen_parameter": 1.0, "slope_cm-1_per_GPa": 4.9, "kinetic_energy_and_motion": "Ba 90%"}, {"frequency_cm-1": 302, "symmetry": "A1", "allowed_in": "Raman and infrared", "gruneisen_parameter": 0.93, "slope_cm-1_per_GPa": 9.1, "kinetic_energy_and_motion": "O 97%; stretches Ba–O"}, {"frequency_cm-1": 304, "symmetry": "B1", "allowed_in": "neither Raman nor infrared", "gruneisen_parameter": 0.87, "slope_cm-1_per_GPa": 8.6, "kinetic_energy_and_motion": "O 96%; stretches Ba–O"}, {"frequency_cm-1": 315, "symmetry": "E1", "allowed_in": "Raman and infrared", "gruneisen_parameter": 0.78, "slope_cm-1_per_GPa": 8.0, "kinetic_energy_and_motion": "O 96%; stretches Ba–O"}, {"frequency_cm-1": 318, "symmetry": "E2", "allowed_in": "Raman", "gruneisen_parameter": 0.77, "slope_cm-1_per_GPa": 8.0, "kinetic_energy_and_motion": "O 96%; stretches Ba–O"}], "bulk_modulus_GPa": 31, "percent_change_of_axes_for_1_percent_of_volume": {"a": 0.26, "c": 0.49}}, "structure": {"cell": {"a": 10.326, "c": 7.861}, "sites": [["Ba", "2b", "1/3", "2/3", 0], ["Ba", "6c", 0.1989, 0.8011, 0.4179], ["O", "2b", "1/3", "2/3", 0.3189], ["Br", "6c", 0.1413, 0.8587, 0.0228], ["Br", "6c", 0.4703, 0.5297, 0.7106]], "relaxed_in": "r²SCAN+rVV10", "starting_structure": "a calculated one from the Materials Project"}, "ground_state": {"method": "r²SCAN+rVV10", "program": "dft", "energy_above_hull_meV_per_atom": 0, "magnetic_order": "none"}, "notes_on_the_results": {"notes": ["A separate calculation of its harmonic spectrum, by frozen waves, found no imaginary mode at its own wavevectors."]}, "run_times": {"this_property": ["r²SCAN+rVV10 relaxation in a fixed cell, 7 runs (22 atoms, 80 k-points): from 12 s (1 step) to 36 s (4 steps) on 16 vCPUs (AMD EPYC), summing to 2.7 min.", "r²SCAN+rVV10 finite-difference Γ-point phonons with their ground state, 3 runs (22 atoms, 3×3×3 k-mesh): 2.8 to 3.5 min each on 16 vCPUs (Intel Xeon), summing to 9.5 min.", "Together these used 3.3 vCPU-hours."]}}